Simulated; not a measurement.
{"formula": "Nb3Fe7CoAl", "space_group": "P3m1", "property": "relaxed structure and formation energy", "method": {"name": "r²SCAN", "program": "dft", "known_error": "On magnetic metals in our tests, it missed measured formation enthalpies by 0.08 eV per atom and volumes by 2% on average. Its competing phases and elements may have used any of our builds. Put on one zero, their energies agreed within 0.13 meV per atom in nine of ten, but about one magnetic run in fifty ended in another state."}, "notes": ["A learned potential took the relaxation's first steps, and DFT finished it. No distortion of lower symmetry was looked for, except any that an order of spins or orbitals brings, so the crystal may be unstable against one.", "The hull is built from a list of measured and predicted phases of these elements, in the same method. Most of those were relaxed by a learned potential and then loosely by DFT, which in a few left the potential's cell as it was.", "In our tests the cohesive energies of 22 transition metals missed by 0.4 eV per atom on average, and a compound carries its elements' errors in proportion.", "The states at the Fermi level are averaged over about 0.1 eV.", "A label such as Nb1 counts that element's sites, in the structure's order.", "Our list of phases has no other structure of this formula, so none was compared.", "r²SCAN puts the magnetic metals Cr, Fe and Co too low in energy beside many of their compounds, so one that has been made can seem unstable, most of all where that element is among its competing phases. In our tests, the formation energies of CoSb, Co₂P, Zr₂Co, HfCo₂, FeGe, FeSi and Cr₃Si lay about 0.1 to 0.2 eV per atom above measured ones, but those of Pt's alloys with Cr or Fe (CrPt₃, FePt, FePt₃ and Fe₃Pt) lay about as far below.", "r²SCAN can give a metal moments that are too large, or that the real one lacks, and can choose the wrong order."], "values": {"formation_energy_eV_per_atom": -0.086, "energy_above_hull_meV_per_atom": 64, "cohesive_energy_eV_per_atom": 5.11, "band_gap_eV": 0.0, "states_at_fermi_level_per_eV_per_atom": 0.72, "unenhanced_sommerfeld_coefficient_mJ_per_K2_per_mol_of_atoms": 1.69, "density_g_per_cm3": 7.83, "volume_Å3_per_atom": 13.35, "magnetic_order": "ferrimagnetic", "kind_of_order_is_decided_in_this_method": true, "net_moment_μB_per_formula_unit": 16.47, "dimensions_of_bonding": 3, "is_polar": true, "nearest_neighbours_Å": {"Fe–Fe": 2.38, "Fe–Co": 2.4, "Nb–Fe": 2.77, "Fe–Al": 2.78}, "neighbours": {"Nb1": "9 Fe (3 at 2.77 and 6 at 2.85 Å), 3 Co at 2.84 Å, 3 Al at 2.95 Å and 1 Nb at 3.03 Å", "Nb2": "12 Fe (3 at 2.81, 3 at 2.84 and 6 at 2.87 Å) and 4 Nb (3 at 2.96 and 1 at 3.03 Å)", "Nb3": "12 Fe (3 at 2.84 and 9 at 2.85 Å), 3 Nb at 2.96 Å and 1 Al at 2.96 Å", "Fe1": "6 Fe (3 at 2.44 and 3 at 2.45 Å) and 6 Nb (3 at 2.84 and 3 at 2.85 Å) [icosahedron]", "Fe2": "5 Fe (2 at 2.38, 1 at 2.44 and 2 at 2.47 Å), 1 Co at 2.41 Å, 1 Al at 2.78 Å and 5 Nb (1 at 2.84, 2 at 2.85 and 2 at 2.87 Å) [icosahedron]", "Fe3": "5 Fe (2 at 2.40 and 3 at 2.45 Å), 1 Co at 2.40 Å, 4 Nb (1 at 2.77, 1 at 2.81 and 2 at 2.85 Å) and 2 Al at 2.83 Å [icosahedron]", "Co": "6 Fe (3 at 2.40 and 3 at 2.41 Å), 3 Nb at 2.84 Å and 3 Al at 2.84 Å [icosahedron]", "Al": "9 Fe (3 at 2.78 and 6 at 2.83 Å), 3 Co at 2.84 Å and 4 Nb (3 at 2.95 and 1 at 2.96 Å)"}, "lowest_mixture_of_other_formulas": [{"formula": "Nb2Fe3Al", "space_group": "P6_3/mmc", "share_of_atoms": 0.5, "formation_energy_eV_per_atom": -0.202, "structure_is_from": "Alexandria"}, {"formula": "Fe5Co2", "space_group": "R-3m", "share_of_atoms": 0.227, "formation_energy_eV_per_atom": -0.146, "structure_is_from": "Alexandria"}, {"formula": "Nb6Fe7", "space_group": "R-3m", "share_of_atoms": 0.181, "formation_energy_eV_per_atom": -0.033, "structure_is_from": "the Materials Project"}, {"formula": "Fe4Co", "space_group": "I4/mmm", "share_of_atoms": 0.093, "formation_energy_eV_per_atom": -0.109, "structure_is_from": "Alexandria"}], "energy_above_that_mixture_meV_per_atom": 64}, "structure": {"cell": {"a": 4.851, "c": 7.863}, "sites": [["Nb", "1a", 0, 0, 0], ["Nb", "1a", 0, 0, 0.3849], ["Nb", "1b", "1/3", "2/3", 0.5056], ["Fe", "1c", "2/3", "1/3", 0.4416], ["Fe", "3d", 0.4971, 0.5029, 0.1897], ["Fe", "3d", 0.8349, 0.1651, 0.6955], ["Co", "1c", "2/3", "1/3", 0.9428], ["Al", "1b", "1/3", "2/3", 0.8817]], "relaxed_in": "r²SCAN", "before_relaxation": {"source": "a calculated one, made by putting other elements into a structure from the Materials Project or the Crystallography Open Database and relaxing it with the learned potential PET-OMat", "space_group": "P3m1", "cell": {"a": 4.751, "c": 7.882}, "sites": [["Nb", "1a", 0, 0, 0], ["Nb", "1a", 0, 0, 0.3742], ["Nb", "1b", "1/3", "2/3", 0.5167], ["Fe", "1c", "2/3", "1/3", 0.436], ["Fe", "3d", 0.4963, 0.5037, 0.1911], ["Fe", "3d", 0.8353, 0.1647, 0.6908], ["Co", "1c", "2/3", "1/3", 0.9406], ["Al", "1b", "1/3", "2/3", 0.8824]]}}, "notes_on_the_results": {"notes": ["The formation energy is relative to bcc Nb, ferromagnetic bcc Fe, ferromagnetic fcc Co (lower in r²SCAN than its usual form) and fcc Al."]}, "run_times": {"relaxation_and_ground_state": ["The learned potential PET-OMat, first guess at the structure, which DFT may not use (12 atoms): 7 s on 4 vCPUs (Intel Xeon).", "r²SCAN single point, 3 runs (12 atoms, spin-polarised): from 35 s (75 k-points) to 2.6 min (320 k-points, light settings) on 4 vCPUs, summing to 4.0 min.", "r²SCAN single point, 4 runs (spin-polarised, light settings): from 15 s (12 atoms, 320 k-points) to 3.4 min (24 atoms, 256 k-points) on one H100 GPU, summing to 5.3 min.", "r²SCAN single point (12 atoms, 320 k-points, spin-polarised, light settings): 5.7 min on 16 vCPUs (AMD EPYC).", "r²SCAN relaxation, 3 runs (spin-polarised): from 52 s to 2.7 min (both of those: 12 atoms, 288 k-points, 6 steps) on 4 vCPUs, summing to 4.6 min.", "r²SCAN relaxation (24 atoms, 144 k-points, spin-polarised, 8 steps): 6 s on one H100 GPU.", "r²SCAN single point, 10 runs (12 atoms): from 17 s (320 k-points, spin-polarised, light settings) to 1.8 min (800 k-points, spin-polarised) on 4 vCPUs, summing to 7.4 min.", "r²SCAN single point, 7 runs (spin-polarised, light settings): from 11 s (12 atoms, 384 k-points) to 33 s (24 atoms, 192 k-points) on 16 vCPUs, summing to 2.9 min.", "r²SCAN single point, 2 runs (24 atoms, spin-polarised): 4 s (192 k-points, light settings) and 4 s (400 k-points) on one H100 GPU.", "r²SCAN single point, with its SCF unconverged, 3 runs (spin-polarised, light settings): from 2.7 min (12 atoms, 320 k-points) to 7.3 min (24 atoms, 192 k-points) on 4 vCPUs, summing to 16 min.", "r²SCAN single point with band energies (12 atoms, 800 k-points, bands at 190 k-points, spin-polarised): 41 s on 16 vCPUs (AMD EPYC).", "Together these used 4.6 vCPU-hours and 5.5 min of an H100."]}}